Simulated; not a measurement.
{"material": "amorphous Ta₅₃Zr₄₇", "nominal_atomic_percent": {"Ta": 53.0, "Zr": 47.0}, "how_its_cells_were_made": "The learned potential PET-MAD-S 1.6 cooled 6 melts of about 100 atoms (starting temperature 2500 to 2600 K) at 19 to 180 K/ps, with its pressure corrected to DFT's, to 45% of their starting temperature, and then to 300 K in a few ps. VASP, in r²SCAN at one k-point, without spin, then relaxed each glass's atoms and volume at 0 K. So fast a quench leaves more disorder than a real glass has, and the composition may really crystallise or unmix.", "cell": "Number 3 of 6. One cell's values scatter about the glass's.", "atoms_in_the_cell": {"Ta": 52, "Zr": 46}, "structure": {"method": "A learned potential's quench, relaxed in r²SCAN by VASP.", "cubic_cell_side_angstrom": 12.677, "positions_angstrom": {"Ta": [[2.34, 2.73, 8.09], [0.27, 3.33, 9.79], [10.37, 7.17, 2.34], [0.3, 5.87, 11.18], [4.02, 4.5, 4.43], [12.24, 1.29, 11.83], [11.01, 10.06, 2.85], [3.36, 4.44, 1.87], [11.77, 2.32, 1.8], [11.04, 10.85, 7.72], [2.26, 1.59, 10.8], [6.89, 1.0, 2.25], [4.4, 7.64, 10.56], [8.39, 11.32, 7.42], [11.4, 4.45, 3.89], [1.88, 8.28, 5.5], [8.49, 5.32, 3.7], [7.09, 1.86, 11.28], [3.65, 10.27, 9.94], [11.18, 1.77, 4.65], [9.02, 2.64, 3.21], [4.23, 1.89, 2.83], [8.38, 4.55, 11.67], [6.51, 12.04, 9.83], [2.36, 6.4, 12.67], [6.0, 8.98, 1.41], [2.67, 12.47, 3.98], [5.66, 6.36, 3.04], [5.58, 6.47, 8.2], [1.33, 11.4, 11.14], [5.45, 3.74, 7.55], [10.46, 11.81, 5.11], [4.84, 1.82, 9.48], [4.45, 7.38, 5.4], [9.79, 0.05, 2.45], [0.16, 10.39, 5.31], [4.64, 9.62, 3.66], [1.34, 5.57, 4.94], [12.61, 12.53, 3.19], [1.38, 3.42, 12.67], [3.26, 5.17, 6.87], [5.8, 12.37, 7.21], [9.81, 4.63, 1.4], [0.04, 0.47, 9.18], [8.17, 0.65, 5.16], [5.44, 12.4, 4.49], [6.01, 9.84, 11.53], [1.06, 10.49, 8.28], [0.9, 5.66, 8.16], [11.27, 3.95, 11.93], [7.86, 6.69, 1.03], [4.74, 11.76, 1.92]], "Zr": [[7.82, 8.15, 3.56], [5.78, 4.47, 10.52], [9.99, 2.6, 9.88], [4.4, 2.59, 12.58], [12.46, 7.73, 3.9], [9.21, 3.54, 6.13], [8.87, 7.98, 7.93], [9.92, 9.08, 5.45], [7.71, 10.97, 3.31], [3.02, 7.96, 8.05], [7.46, 7.29, 10.75], [7.53, 1.74, 8.16], [9.79, 12.49, 10.31], [4.42, 12.41, 11.82], [1.39, 2.69, 3.74], [7.01, 6.06, 5.89], [10.83, 5.54, 9.09], [6.48, 2.97, 4.66], [7.58, 11.9, 0.12], [7.99, 4.89, 8.67], [3.01, 12.58, 8.47], [3.47, 10.58, 6.23], [12.13, 8.11, 7.63], [1.61, 10.23, 2.68], [2.95, 4.86, 10.09], [5.15, 6.28, 0.21], [6.06, 9.37, 8.58], [11.61, 9.71, 10.4], [6.7, 3.87, 1.55], [0.13, 5.43, 1.62], [1.93, 0.58, 1.09], [3.21, 9.5, 0.13], [10.42, 1.02, 7.41], [10.6, 6.15, 5.98], [10.34, 6.95, 11.94], [12.4, 3.43, 6.78], [1.45, 8.29, 10.42], [9.13, 9.39, 0.65], [8.7, 9.94, 10.23], [0.67, 0.37, 6.26], [6.58, 9.63, 5.82], [9.26, 1.89, 0.26], [3.79, 1.75, 5.93], [11.55, 11.54, 0.38], [0.03, 8.53, 0.64], [2.85, 7.34, 2.68]]}}, "density": {"method": "The volume that VASP's r²SCAN gave after the learned potential's quench.", "known_error": "Against 31 measured amorphous metals it was 3% high on average, and its root-mean-square error in a change was 9%.", "g_per_cm3": 11.1}, "resistivity": {"method": "Calculated by the Kubo–Greenwood formula, in r²SCAN without spin, by our plane-wave PAW DFT code, at 500 eV on a shifted 3×3×3 mesh. The formula's delta function is broadened to a half-width of 0.1 eV at 1/e of its height. The conductivity is averaged over the axes. The structure is VASP's relaxed one, with no thermal motion, so the temperature enters only by the Fermi function. Spin–orbit coupling, localisation beyond the cell, and a real sample's impurities, voids and surfaces are left out.", "known_error": "It narrowly missed our bar on 93 measured amorphous metals with under 40% of Mn, Fe and Co. It was about 10% low on average, and the root-mean-square error of the logarithm was 26% (32% among films), against 53% for one constant. By a split made afterwards, the 71 that are based on transition metals give 21% against 28%, with 83% of clearly different pairs in the right order, where our bar is 85%. All ten that measure over 300 µΩ cm came out at 0.4 to 0.7 of that. Only one of the 93 held nitrogen, and none was a boride or phosphide of an early transition metal.", "cautions": ["Some of these results are doubtful; see the notes after them."], "at_300_k_microohm_cm": 145.0, "at_other_broadenings_microohm_cm": {"0.05 eV": 150.0, "0.2 eV": 139.0, "0.4 eV": 132.0}, "notes_on_the_results": {"cautions": ["In this cell, the program found no broadening at which the conductivity is level at 300 K.", "Among the checked alloys that were calculated at 100 to 200 µΩ cm, one constant did as well as this method (22%), so a small difference from another such alloy may not be real."]}}, "density_of_states": {"method": "Our sums over the same levels, in r²SCAN without spin, by our plane-wave PAW DFT code, each broadened by exp(−x²/s²) with s = 0.15 eV, and counting both spins.", "known_error": "It wasn't checked against measurements. A measured Sommerfeld coefficient is larger than the bare one, by the electrons' coupling to vibrations and spins.", "at_the_fermi_level_per_ev_and_atom": 1.0}, "run_times": ["r²SCAN ground state and Kubo–Greenwood sums in our DFT code (98 atoms): 411 s on 16 vCPUs (AMD EPYC)."]}